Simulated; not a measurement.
{"formula": "WPt6Cu", "space_group": "P4/mmm", "property": "plasma frequency and Fermi velocity", "method": {"name": "r²SCAN", "program": "The DFT code and BoltzTraP2 26.3.1", "known_error": "In our tests on 28 metals, its plasma frequencies missed the measured ones by 13% in the median and were mostly too high, most of all in the magnets Fe and FeSn, at 1.7 and 2.6 times the measured."}, "notes": ["BoltzTraP2 interpolated the bands from 405 irreducible k-points. The sums over the Fermi surface are at 300 K, without spin–orbit coupling. The plasma frequency is Drude's, unscreened. All electrons are taken to have one mean free path λ, which isn't calculated. Correlations that make electrons heavier are left out."], "caution": "The crystal's structure or ground state is in some doubt; see the notes after the results.", "structure": {"cell": {"a": 3.932, "c": 7.679}, "sites": [["W", "1a", 0, 0, 0], ["Pt", "1c", 0.5, 0.5, 0], ["Pt", "1d", 0.5, 0.5, 0.5], ["Pt", "4i", 0, 0.5, 0.2477], ["Cu", "1b", 0, 0, 0.5]], "relaxed_in": "r²SCAN", "starting_structure": "a calculated one from the Open Quantum Materials Database"}, "values": {"plasma_frequency_eV": 3.25, "rms_fermi_velocity_1e5_m_per_s": 3.25, "resistivity_times_mean_free_path_1e-16_ohm_m2": 17.1, "lowest_plasma_frequency_eV": 2.63, "highest_plasma_frequency_eV": 3.52, "resistivity_times_mean_free_path_along_best_axis_1e-16_ohm_m2": 14.8, "resistivity_times_mean_free_path_along_worst_axis_1e-16_ohm_m2": 24.7}, "ground_state": {"method": "r²SCAN", "program": "dft", "energy_above_hull_meV_per_atom": 29, "magnetic_order": "none"}, "notes_on_the_results": {"notes": ["The plasma frequency is 3.52 eV in the ab plane and 2.63 along c, with a root mean square of 3.25. On their own k-mesh, these sums have 0.57 states per eV and atom at the Fermi level.", "The resistivity times λ is 14.8 × 10⁻¹⁶ Ω m² in the ab plane and 24.7 along c, with a harmonic mean of 17.1.", "The remaining notes are on the crystal's structure and ground state.", "The crystal lies 29 meV per atom above another structure of this formula, one built by analogy with a form of UPt₆Cu, in space group P4/mmm too but with its atoms arranged differently."]}, "run_times": {"this_property": ["r²SCAN single point with band energies, 2 runs (8 atoms, 384 k-points): 14 s (bands at 72 k-points) and 19 s (bands at 175 k-points) on 4 vCPUs (AMD EPYC).", "r²SCAN single point with band energies, 3 runs (8 atoms, 384 k-points): from 10 s (bands at 405 k-points) to 14 s (bands at 320 k-points) on 16 vCPUs (AMD EPYC), summing to 34 s.", "BoltzTraP2, band interpolation and Boltzmann transport, 3 runs (8 atoms, 8 bands): from 3 s (72 irreducible k-points) to 5 s (405 irreducible k-points) on 4 vCPUs (Intel Xeon), summing to 12 s.", "Together these used 12 vCPU-minutes."]}}